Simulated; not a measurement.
{"formula": "NaYGeO4", "space_group": "Pnma", "property": "dielectric response", "method": {"name": "r²SCAN perturbation theory, at 0 K", "program": "dft", "known_error": "In our tests against measurements, in r²SCAN, electronic permittivities of main-group and closed-shell compounds were typically 4% too high (65 crystals), and static ones under 20 were 4% off (85, mostly measured at room temperature)."}, "notes": ["The indices and the reflectance, at normal incidence, hold well below the gap and above the vibrations, and the polarisability is by Clausius and Mossotti's relation. A single permittivity is a mean over directions, and the single index and the reflectance follow from the mean electronic permittivity. The principal indices are listed lowest first, and the birefringence is their spread.", "Tensors have x along a and y in the plane of a and b, and a Born tensor is that of the atom at its site's listed position, with a row for each direction of the field. An element's sites are numbered in the structure's order.", "The listed frequencies are harmonic, at Γ and transverse, with each degenerate set given once. Stability away from Γ wasn't calculated.", "The remaining notes are on the crystal's structure and ground state.", "The gap in r²SCAN is typically 20 to 30% too narrow, by our tests."], "structure": {"cell": {"a": 11.407, "b": 6.445, "c": 5.262}, "sites": [["Na", "4a", 0, 0, 0], ["Y", "4c", 0.2226, 0.25, 0.4979], ["Ge", "4c", 0.4037, 0.25, 0.0569], ["O", "4c", 0.0461, 0.25, 0.3226], ["O", "4c", 0.3906, 0.25, 0.7297], ["O", "8d", 0.1726, 0.5423, 0.7098]], "relaxed_in": "r²SCAN", "starting_structure": "a calculated one from the Materials Project"}, "values": {"static_permittivity": 8.38, "electronic_permittivity": 3.07, "ionic_permittivity": 5.31, "refractive_index": 1.75, "principal_refractive_indices": [1.734, 1.745, 1.778], "birefringence": 0.044, "reflectance_below_the_gap": 0.075, "electronic_polarisability_Å3_per_formula_unit": 9.43, "static_permittivity_tensor": [[8.66, 0, 0], [0, 9.31, 0], [0, 0, 7.18]], "electronic_permittivity_tensor": [[3.16, 0, 0], [0, 3.04, 0], [0, 0, 3.01]], "born_charges_e": [{"site": "Na", "mean": 1.06, "tensor": [[1.02, -0.15, 0], [-0.1, 0.98, 0.06], [0.01, 0.03, 1.18]]}, {"site": "Y", "mean": 3.74, "tensor": [[4.02, 0, 0.12], [0, 3.88, 0], [0.1, 0, 3.34]]}, {"site": "Ge", "mean": 3.08, "tensor": [[3.29, 0, 0.16], [0, 2.97, 0], [-0.15, 0, 2.96]]}, {"site": "O1", "mean": -1.95, "tensor": [[-3.07, 0, -0.07], [0, -1.38, 0], [-0.14, 0, -1.4]]}, {"site": "O2", "mean": -1.87, "tensor": [[-1.86, 0, -0.5], [0, -1.32, 0], [-0.58, 0, -2.42]]}, {"site": "O3", "mean": -2.03, "tensor": [[-1.7, 0.27, -0.32], [0.35, -2.56, -0.33], [-0.38, -0.28, -1.83]]}], "infrared_active_frequencies_cm-1": [118, 118, 154, 163, 168, 172, 175, 176, 196, 201, 207, 236, 249, 249, 262, 271, 280, 295, 302, 311, 318, 367, 384, 395, 420, 425, 457, 508, 645, 729, 730, 767, 775, 786, 839], "permittivity_that_each_adds": [0.07, 0.0, 0.0, 0.27, 0.63, 0.0, 0.06, 0.13, 0.03, 0.0, 0.0, 0.42, 0.26, 0.0, 0.07, 0.23, 0.16, 0.11, 0.05, 0.57, 0.31, 0.32, 0.44, 0.16, 0.01, 0.01, 0.32, 0.1, 0.24, 0.03, 0.12, 0.07, 0.09, 0.01, 0.01], "other_optical_frequencies_cm-1": [76, 83, 91, 121, 128, 130, 132, 152, 152, 161, 161, 190, 191, 202, 202, 203, 211, 234, 251, 252, 258, 281, 284, 296, 311, 332, 365, 368, 373, 377, 396, 410, 415, 423, 455, 462, 540, 645, 646, 647, 703, 708, 760, 780, 784, 798], "highest_polar_longitudinal_frequency_cm-1": 854}, "ground_state": {"method": "r²SCAN", "program": "dft", "energy_above_hull_meV_per_atom": 0, "magnetic_order": "none"}, "notes_on_the_results": {"notes": ["Of the 5.31 that the ions add to the mean permittivity, 0.63 comes from the vibration at 168 cm⁻¹ (kinetic energy 39% Y, 25% Na, 24% O and 12% Ge), 0.57 from that at 311 cm⁻¹ (64% O and 25% Y) and 0.44 from that at 384 cm⁻¹ (95% O). The lowest vibration that adds 0.1 or more is at 163 cm⁻¹ (54% Na, 29% Y and 11% Ge), and adds 0.27. The polar vibrations' mean frequency, weighted by what each adds and taken over inverse squares, is 259 cm⁻¹. That leaves out those under 163 cm⁻¹, which together add only 0.08.", "The lowest optical vibration's kinetic energy is 58% Y, 25% Ge and 16% O, and the highest one's 83% O and 16% Ge.", "The structure's symmetry forbids piezoelectricity."]}, "run_times": {"this_property": ["r²SCAN DFPT Γ-point phonons, permittivity and Born charges with their ground state (28 atoms, 24 k-points, further k-points of its own for the field's response): 35 s on 16 vCPUs (AMD EPYC)."]}}